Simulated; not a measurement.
{"step": "SiH3N(CH3)2* → SiH2N(CH3)2* + H*", "covered_by": "CH2CHCH2*, 4 in the cell, or 3.4 a nm²", "face": "CoSi(100)", "about": "Part of a network of reactions for the thermal atomic layer deposition of CoSi on itself. The slab was cut from the crystal at rev-vdW-DF2's lattice (a = 4.419 Å), and is 7.5 Å thick, with its lowest 50% of atoms held and Co and Si outermost. In rev-vdW-DF2 it had the lowest surface energy, by only 1 to 3%, of 29 endings of 6 low-index faces that aren't polar, each in its smallest cell, at chemical potentials midway between those of the film's equilibria with its two neighbouring solids. In rev-vdW-DF2's tests of this slab with Cl, CO and an adatom, a finer k-mesh than the energies' moved an energy of adsorption by up to 0.008 eV (0.5%), a wider cell (where the site was the same) by 0.005 eV (0.3%), and more held layers by 0.01 eV (0.7%), where the percentages are of those energies' mean size. The clean slab has no moment in rev-vdW-DF2, but r²SCAN+rVV10 has a magnetic state that is 20 meV an atom lower, which isn't used.", "method": "Plane-wave PAW DFT in our DFT code. rev-vdW-DF2 made the structures and vibrations, from starts that learned potentials proposed, and r²SCAN+rVV10, optB88-vdW and RPBE are single points on those structures. optB88-vdW is close kin to rev-vdW-DF2, so their agreement shows little. RPBE has no dispersion, so it binds large fragments too weakly, to the slab and to each other. A star marks what is adsorbed. Energies are electronic, with no zero-point energy unless they say so. PET-MAD ran with D3 dispersion. The slab is Co48Si48, with its lowest 48 atoms held, in a cell of 1.17 nm² by 25 Å, with a dipole correction. Its k-mesh is 2×2 shifted for structures and 3×3 for energies, which are extrapolated from a Gaussian smearing of 0.2 eV. Each energy had a search for lower electronic states. rev-vdW-DF2's also tested for a magnet, and the other methods have spin only where it found one. In a bond or a structure the slab's atoms are marked (s) and the layer's (l), and z is from the slab's highest atom under the layer alone. Atoms count as bonded within 1.22 times the sum of their covalent radii plus 0.1 Å, and hollows of different stacking aren't told apart. Wavenumbers are with the slab held still, so by the reduced mass the stretch of a bond to one of its atoms is too low, by up to about half where that atom is much the lighter. The layer is held still too, so the stretch of a heavy atom's bond to one of its light atoms can be several times too low. The layer's copies are spectators, and whatever the equation names is added to them. Every structure has that same count, which stay whole on the slab but are arranged anew, and its energy is taken against the layer alone, as its own search arranged it, which needn't be the lowest way. What is added can squeeze the spectators into the rest of a small cell, which can cost more than on a wide face at this coverage. Only a metal atom that is added, bare or in a complex, may bond to spectators, and not if one of its ligands is their like. Any other bond to one counts as another species, and so as another step. Whether such a layer would form, or last at a process's temperature, isn't tested here. Each reactant and product is at its lowest found, in a cell of its own with the whole layer. But SiH3N(CH3)2* was sought by landing the free molecule, so a lower form may lie behind a barrier. A path may pass through such a form, and the values still count from the given one.", "the_layer_alone_in_rev-vdW-DF2": {"copies_by_their_bonds": {"C to 1 Co (×2); C to 1 Si": 4}}, "search": "The learned potential PET-MAD began 18 scans and 40 guesses with the bonds half made, tried tops in 64 further arrangements of the spectators, and refined the lowest. DFT tried 3 of its lowest paths, and a lower one may exist. Moves between sites, of the spectators too, are taken to be faster than the step.", "known_errors": ["Against 15 barriers of small molecules on Ru, Rh, Ir and NiAl, derived from measurements (three are those of functionals that match molecular beams, one of them RPBE), the mean absolute error was 0.41 eV (46% of the mean size) in rev-vdW-DF2, 0.50 (55%) in r²SCAN+rVV10, 0.35 (39%) in optB88-vdW and 0.16 (18%) in RPBE. On average rev-vdW-DF2 put the 7 from the gas 0.56 eV (77%) too low, the 5 splittings on the surface 0.29 eV (31%) too low and the 3 recombinations 0.28 eV (22%) too high. In rev-vdW-DF2, 29 differences between them of over 0.2 eV (0.87 on average) were 58% off, and 86% had the right sign. So rev-vdW-DF2 missed our pass mark (0.2 eV and 25%, with differences under 50% off and 85% right in sign). RPBE met it. Trends between faces are barely tested. No measured case had a halogen, a precursor or a large ligand, or was on Mo or a silicide.", "That check is of clean faces. Among spectators only two values were checked, water's binding among O on Ru and CO's barrier to burning among O on Rh (with 0.44 of a layer, against the measured 0.5), and the mean absolute error was 0.18 eV (20% of the mean size) in rev-vdW-DF2, 0.33 (37%) in r²SCAN+rVV10, 0.18 (21%) in optB88-vdW and 0.27 (30%) in RPBE. These are too few for a pass.", "A lower arrangement may exist. A fragment that is no step's reactant has seldom had such a start.", "Of 161 random states and tops on covered faces, a search twice as long from another seed found one lower by over 0.1 eV for 29 (18%), by 1.12 eV at most, and only a higher one for 25. It found one for 1 of the 2 that had none.", "In 14 random cases with no spin in the narrower cells, VASP's r²SCAN+rVV10 gave the saddles' heights over their two ends within 0.008 eV of this program's on average (1.0% of their mean size), and 0.04 eV at worst."], "outcome": "The top is a saddle that was converged on DFT's forces, with a negative curvature along its mode. DFT relaxations from its two sides gave the structures before and after it. Those could stop at 0.05 eV/Å, so either may be a shelf and no true minimum.", "top_above_the_reactants_eV": {"covered": {"r²SCAN+rVV10": 0.36, "optB88-vdW": 0.41, "RPBE": 0.52}, "clean": {"rev-vdW-DF2": 0.07, "r²SCAN+rVV10": 0.09, "optB88-vdW": 0.09, "RPBE": 0.08}}, "top_above_the_free_molecule_eV": {"covered": {"r²SCAN+rVV10": -0.75, "optB88-vdW": -0.41, "RPBE": 1.49, "signs": "differ, but only by RPBE's"}, "clean": {"rev-vdW-DF2": -1.98, "r²SCAN+rVV10": -2.25, "optB88-vdW": -1.88, "RPBE": -0.73}}, "rise_of_the_top_from_the_clean_face_eV": {"r²SCAN+rVV10": 1.5, "optB88-vdW": 1.47, "RPBE": 2.21, "signs": "agree"}, "entrance": "PET-MAD pressed the molecule through the layer onto the slab and lifted it off in several ways, and DFT relaxed only the highest point of the lowest one or two, with the height of its centre held and springs that keep its bonds from stretching far, which can raise it. A point whose layer then moved by over 0.8 Å is passed over, so the easiest way in may be lower. It lay 4.8 Å from the slab, and at -0.35 eV against the free molecule in rev-vdW-DF2. So no clear barrier over the gas was seen, but the potential may hide one further in.", "rates": {"about": "By transition-state theory, at kT/h over the highest in free energy of the top and the two sides, with no tunnelling, diffusion or count of equivalent paths. Where two fragments meet, a constant is per site, and is to be multiplied by both coverages. The adsorbate's atoms vibrate harmonically on a rigid slab, with imaginary modes and those under 50 cm⁻¹ raised to that, which understates the entropy of what is loosely bound. They leave out the layer's own vibrations and the entropy of its arrangements. The products apart have no energy here, so no rise to them is counted.", "°C": [200, 300, 400], "forward": {"rev-vdW-DF2_zero_point_change_to_the_top_eV": -0.01, "rev-vdW-DF2_prefactor_over_the_top_at_300_°C_per_s": "2.6e+12", "log10_rate_constant_per_s": {"rev-vdW-DF2": [8.8, 9.4, 9.9], "r²SCAN+rVV10": [8.6, 9.3, 9.8], "optB88-vdW": [8.1, 8.9, 9.4], "RPBE": [6.9, 7.9, 8.6], "range": [1.9, 1.5, 1.3], "range_without_RPBE": [0.7, 0.5, 0.5]}}, "from_the_gas": {"about": "Of an ideal gas that is trapped at every collision, and then either leaves or takes this step, on 15 sites a nm². It assumes a free way to where the path begins, which may be a ready hole in the layer, so the real chance may be orders of magnitude lower.", "collisions_per_site_and_s_at_10_Pa": [9300.0, 8500.0, 7800.0], "log10_chance_per_collision_if_the_way_in_is_free": {"rev-vdW-DF2": [-1.2, -2.0, -2.5], "r²SCAN+rVV10": [0.0, -0.2, -0.7], "optB88-vdW": [-2.2, -2.8, -3.2], "RPBE": [-22.3, -19.4, -17.3], "range": [22.3, 19.2, 16.6], "range_without_RPBE": [2.2, 2.6, 2.5]}}}, "in_rev-vdW-DF2": {"apart": {"SiH3N(CH3)2*": "Si to 1 Co and 1 Si; H to 1 Co", "H*": "H to 2 Co"}, "along_the_path": {"before": {"eV_against_the_top_on_the_structures_mesh": -0.09, "parting_Si10–H13_Å": 1.87, "bonded": "N to 1 Si; Si to 1 Co and 1 Si; H to 1 Co"}, "top": {"eV_against_the_top_on_the_structures_mesh": 0.0, "parting_Si10–H13_Å": 2.25, "bonded": "N to 1 Si; Si to 1 Co and 1 Si; H to 1 Co"}, "after": {"eV_against_the_top_on_the_structures_mesh": -0.13, "parting_Si10–H13_Å": 2.64, "bonded": "N to 1 Si; Si to 1 Co and 1 Si; H to 2 Co"}}, "at_the_top": {"bonds_to_the_slab_Å": {"N5–Si(s)": [2.25], "Si10–Co(s)": [2.2], "Si10–Si(s)": [2.8], "H13–Co(s)": [1.5]}, "own_bonds_Å": {"C1–N5": 1.47, "N5–C6": 1.47, "N5–Si10": 1.84, "Si10–H11": 1.5, "Si10–H12": 1.51}, "bader_charge_e": -0.12, "bader_charges_e": {"C1": 0.32, "N5": -1.39, "C6": 0.29, "Si10": 2.09}, "work_function_eV": {"the_layer_alone": 4.07, "with_it": 3.85}, "wavenumbers_cm-1": "404i 111 121 129 169 209 242 274 325 332 340 399 416 536 593 766 856 919 937 1030 1074 1132 1140 1217 1383 1405 1417 1427 1440 1449 1933 2028 2155 2888 2898 2952 2969 2989 3048", "to_the_nearest_spectators_Å": ["H13–H(l) 2.04", "H3–H(l) 2.06", "C1–H(l) 2.39"], "structure_Å": "C1 0.00 0.00 3.21; H2 -0.79 0.76 3.28; H3 -0.45 -0.98 3.03; H4 0.52 -0.04 4.19; N5 0.96 0.34 2.15; C6 1.52 1.67 2.43; H7 0.73 2.44 2.41; H8 2.25 1.91 1.64; H9 2.02 1.68 3.42; Si10 2.30 -0.89 1.92; H11 1.60 -2.09 2.46; H12 3.27 -0.52 3.02; H13 4.11 -0.47 0.65; Si(s) 0.70 0.24 -0.08; Co(s) 2.91 -0.79 -0.20; H(l) 5.61 -0.50 2.03; H(l) -0.36 -2.88 2.26; H(l) -1.95 -0.34 1.86"}}, "notes": ["In RPBE the reactant lies above the free molecule at this structure, so barriers and rates from that state mean little there."], "doubts": ["Some of these results are doubtful; see the notes after them."], "notes_on_the_results": {"doubts": ["In rev-vdW-DF2 1 of 5 starts of SiH3N(CH3)2* didn't stay as they were. The lowest of those became SiH2N(CH3)2* + H*, 0.41 eV above the given state, which may be short-lived.", "On PET-MAD 8 of 56 starts of SiH3N(CH3)2* broke up, so it may split where it reaches the slab, as most of those starts put it in a ready hole in the layer. Its state is only the lowest that stayed whole.", "In rev-vdW-DF2 2 of 5 starts of SiH3N(CH3)2* on the clean face didn't stay as they were. The lowest of those became SiH2N(CH3)2* + H*, 0.10 eV below the given state, which may be short-lived.", "On PET-MAD 37 of 112 starts of SiH3N(CH3)2* on the clean face broke up, so it may split as it lands. Its state is only the lowest that stayed whole."]}, "run_times": ["a search for a fragment's layers with the learned potential PET-MAD (176 atoms): 5,891 s on 16 vCPUs (AMD EPYC).", "anneals by molecular dynamics, and relaxations with a learned potential, and not DFT (128 atoms): 136 s on one shared H100.", "relaxations with a learned potential, and not DFT (128 atoms): 2 s on one shared H100.", "rev-vdW-DF2 relaxation of a slab in our DFT code, 5 runs (128 atoms): 134 to 301 s each on 16 vCPUs (AMD EPYC).", "rev-vdW-DF2 single point on a slab in our DFT code, with a search for lower electronic states, 4 runs (128 to 141 atoms): 40 to 1,781 s each on 16 vCPUs (AMD EPYC, Intel Xeon).", "a search for a fragment's poses with the learned potential PET-MAD (109 atoms): 1,378 s on 16 vCPUs (AMD EPYC).", "a search for a step's saddles with the learned potential PET-MAD, 2 runs (109 to 141 atoms): 1,131 to 1,956 s each on 16 vCPUs (AMD EPYC).", "a search for a fragment's poses among spectators with the learned potential PET-MAD (141 atoms): 1,311 s on 16 vCPUs (Intel Xeon).", "rev-vdW-DF2 search for a saddle and its ends in our DFT code, with the learned potential PET-MAD choosing the steps (141 atoms): 923 s on 16 vCPUs (AMD EPYC).", "r²SCAN+rVV10 single point on a slab in our DFT code, with a search for lower electronic states, 2 runs (128 to 141 atoms): 271 to 283 s each on 16 vCPUs (Intel Xeon).", "optB88-vdW single point on a slab in our DFT code, with a search for lower electronic states, 2 runs (128 to 141 atoms): 83 to 144 s each on 16 vCPUs (AMD EPYC, Intel Xeon).", "RPBE single point on a slab in our DFT code, with a search for lower electronic states, 2 runs (128 to 141 atoms): 55 to 122 s each on 16 vCPUs (AMD EPYC, Intel Xeon).", "rev-vdW-DF2 force constants of an adsorbate by finite differences in our DFT code, 3 runs (141 atoms): 444 to 1,375 s each on 16 vCPUs (AMD EPYC, Intel Xeon)."]}